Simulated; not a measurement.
{"formula": "AuGaS2", "space_group": "Cc", "property": "point defect", "of": {"defect": "Au vacancy"}, "method": {"name": "HSE06 supercell at one k-point, with the atoms held where r²SCAN left them after a search in PBEsol, and corrected for its size", "program": "VASP 6.6.1, with our DFT code for the band gap and the permittivities, and pydefect 0.10.1 for the correction"}, "notes": ["Charges from +3 to −1 were calculated, in a supercell of 48 atoms whose images lie 10.6 Å apart. There, at one mean-value k-point, away from Γ, VASP relaxed 17 defect structures with PBEsol, and then, with r²SCAN, the best at each charge that the defect held. A relaxation stops, often at its first step in the second functional, once it is predicted to gain under 4 meV more in the first or 8 meV in the second, and that gain is counted. One that runs out of steps may have up to 50 meV left. The size correction (after Kumagai and Oba) uses a static permittivity of 8.5 to 10.8 by axis.", "A shallow level's depth isn't the hybrid's own, since the model takes its mass and permittivity from the study in r²SCAN.", "The remaining notes are on the crystal's structure and ground state.", "The gap in r²SCAN is typically 20 to 30% too narrow, by our tests.", "With spin–orbit coupling a gap in r²SCAN is usually too narrow, so it needn't be nearer the real one than the gap without."], "caution": "Some of these results are doubtful; see the notes after them.", "values": {"host_band_gap_eV": 2.15, "stable_charges": [0, -1], "transition_levels": [{"charges": "0/-1", "above_valence_band_eV": 0.07, "below_conduction_band_eV": 2.07, "kind": "shallow acceptor"}]}, "structure": {"cell": {"a": 8.648, "b": 8.611, "c": 6.265, "beta": 131.18}, "sites": [["Au", "4a", 0, 0.0125, 0], ["Ga", "4a", 0.0865, 0.3797, 0.4597], ["S", "4a", 0.1691, 0.38, 0.1793], ["S", "4a", 0.2568, 0.1706, 0.7707]], "relaxed_in": "r²SCAN", "starting_structure": "a calculated one from the Alexandria database"}, "ground_state": {"method": "r²SCAN", "program": "our DFT code", "energy_above_hull_meV_per_atom": 34, "magnetic_order": "none"}, "notes_on_the_results": {"notes": ["VASP then ran HSE06 on two of the defect's structures and on the perfect cell, with the atoms held. Those are the states that were stable in r²SCAN or might become so, and the hybrid hasn't tested any other charge. The valence-band top is the perfect cell's highest level, moved by r²SCAN's step from its k-point to the true top, and the gap of 2.1 eV is HSE06's by our DFT code. These values leave out spin–orbit coupling, which narrows the ground state's gap by 0.15 eV.", "As the Fermi level rises through the gap, the defect's charge goes from 0 to −1. (0/−1) is shallow: no deeper state of its hole was found, and a hydrogen-like model with a calculated band mass of 0.45 free-electron masses binds it by roughly 0.071 eV. No positive state was found to be stable in the gap.", "Counting from the valence-band top, the study from r²SCAN's energies, in the same gap, has (0/−1) shallow, about 0.071 eV from the valence-band top by a hydrogen-like model.", "At a charge of −1, its 2 nearest S (at first 2.31 to 2.35 Å away) move by up to 0.3 Å inwards.", "At a charge of +3 at least one starting structure didn't settle, or rearranged the whole cell, and is left out.", "The remaining notes are on the crystal's structure and ground state.", "Learned potentials relaxed some other structures of this formula and put them higher, and DFT didn't calculate them, so one may still be lower."], "on_the_method": {"known_error": "This sort of defect wasn't checked systematically, but donors' levels deeper than 0.1 eV were 0.3 eV from measured ones on average, and anion vacancies' 0.5 eV."}}, "run_times": {"this_property": ["Our DFT code, r²SCAN single point (8 atoms, 60 k-points): 22 s on 4 vCPUs (Intel Xeon).", "Our DFT code, HSE06 single point with band energies (8 atoms, 60 k-points, bands at 4 k-points): 75 s on 16 vCPUs (Intel Xeon).", "Our DFT code, r²SCAN single point with band energies (8 atoms, 5×5×5 k-mesh, bands at 4 k-points): 6 s on 4 vCPUs (AMD EPYC).", "Our DFT code, r²SCAN DFPT Γ-point phonons, permittivity and Born charges with their ground state (8 atoms, 100 k-points, further k-points of its own for the field's response): 90 s on 16 vCPUs (Intel Xeon).", "pydefect, finite-size charge corrections, 23 runs: 2 to 3 s each on 4 vCPUs, summing to 50 s.", "Its runs, timed or not, include those on the perfect crystal, and the semilocal search for the defect's structures."]}}